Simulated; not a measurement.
{"formula": "SrTeO3", "space_group": "P2_1/c", "property": "orbital make-up of the electronic states", "method": {"name": "r²SCAN, with Löwdin's projections of the states", "program": "our DFT code", "known_error": "In our tests on 61 crystals, our DFT code and VASP agreed within 0.05 eV on a centre and 1 point on a share nine times in ten, but another choice of orbitals often changes a share by 10 to 60% of itself, and typically moves a centre by 0.1 eV, or by 0.3 for an early metal's d and 0.7 for a metal's p."}, "notes": ["Our DFT code projects the states on free atoms' orbitals, made orthogonal by Löwdin's method, and our own script averages over energy, so counts and shares are approximate.", "A shell's centre is the mean energy of the middle 80% of its filled states, over all its element's atoms, and its marks are the means around their 10% and 90% points. Its count includes its share of the bonds, so a formally empty shell has one too.", "What a shell has below the lowest energy that is counted, as in the 2s bands of N, O and F, is left out, so its count can be short.", "Energies are from the valence-band top, and states are counted down to −12 eV, or −17 for Te 5s. A shell may have gaps between its marks, so its centre is a mean and needn't be a level. Weight in a distant band can pull a mark far out, and the centre too.", "The shares of the highest filled and the lowest empty state are means over any states that are degenerate with them. Those within 0.3 eV can differ, since a flatter band nearby can outweigh that state.", "The rest of the states lies in shells that aren't named, such as most elements' outer s, or in no orbital, as between the atoms. Most metals' empty p shells aren't projected on, so their neighbours' counts and shares take in part of that weight.", "The empty d shell of Sr is projected on for the shares, and not for the counts.", "The d shell of Sr is wide enough to take in part of the neighbours' states, so its weight in the filled states can be too high.", "These states are calculated without spin–orbit coupling, which would split Te 5p.", "The remaining notes are on the crystal's structure and ground state.", "The gap in r²SCAN is typically 20 to 30% too narrow, by our tests."], "values": {"filled_shells": {"Te 5s": {"electrons_per_atom": 1.3, "centre_eV": -7.79, "lower_mark_eV": -9.1, "upper_mark_eV": -0.5}, "Te 5p": {"electrons_per_atom": 2.0, "centre_eV": -3.81, "lower_mark_eV": -4.8, "upper_mark_eV": -1.2}, "O 2p": {"electrons_per_atom": 5.1, "centre_eV": -2.04, "lower_mark_eV": -4.6, "upper_mark_eV": -0.6}}, "shares_within_0.3_eV_of_the_valence_band_top_percent": {"O 2p": 74, "Te 5p": 10, "Te 5s": 10, "Sr 4d": 3, "the rest": 4}, "shares_within_0.3_eV_of_the_conduction_band_bottom_percent": {"Te 5p": 51, "O 2p": 21, "Sr 4d": 8, "the rest": 19}, "shares_of_the_highest_filled_state_percent": {"O 2p": 74, "Te 5s": 10, "Te 5p": 10, "Sr 4d": 4, "the rest": 2}, "shares_of_the_lowest_empty_state_percent": {"Te 5p": 54, "O 2p": 20, "Sr 4d": 7, "the rest": 20}}, "structure": {"cell": {"a": 6.796, "b": 7.237, "c": 8.719, "beta": 126.77}, "sites": [["Sr", "4e", 0.1389, 0.1286, 0.3694], ["Te", "4e", 0.3723, 0.669, 0.6052], ["O", "4e", 0.0884, 0.6836, 0.9801], ["O", "4e", 0.2222, 0.0296, 0.9371], ["O", "4e", 0.3937, 0.5901, 0.819]], "relaxed_in": "r²SCAN", "starting_structure": "a calculated one from the Materials Project"}, "ground_state": {"method": "r²SCAN", "program": "our DFT code", "energy_above_hull_meV_per_atom": 0, "magnetic_order": "none"}, "run_times": {"this_property": ["Our DFT code, r²SCAN single point with density of states, 2 runs (20 atoms, 4×4×4 k-mesh, 576-point k-mesh for the density of states): 38 to 58 s each on 16 vCPUs.", "Of these, the runs added for the analysis of the shells used 10 vCPU-minutes.", "Of these, the runs added for the analysis of the band edges used 15 vCPU-minutes."]}}